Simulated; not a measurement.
{"formula": "La2CoCuN", "space_group": "P4/mmm", "property": "magnetocrystalline anisotropy and orbital moments", "method": {"name": "r²SCAN with spin–orbit coupling, in the projected form, by second variation, summed by tetrahedra", "program": "dft", "known_error": "On 20 ferromagnetic metals in our tests, given their measured structures and orders, it had the measured easy direction for 16 and the anisotropy constant within a factor of two for 10, but another order can reverse its sign. r²SCAN has no unique form for spins that can tilt. On 60 random magnets with small cells, in the DFT code but with smearing, older PAW data and coarser k-meshes, the spin–orbit part in its multicollinear form, which we trust less, differed from the projected form's by a median of 21%, and had the other sign for 6. In the projected form, second variation came within 10% of self-consistent runs for 56 of the 58 of those that had both."}, "notes": ["The anisotropy is for 0 K, and includes the dipolar energy. We haven't tested the orbital moments against measurements.", "The remaining notes are on the crystal's structure and ground state.", "r²SCAN can give a metal moments that are too large, or that the real one lacks, and can choose the wrong order."], "caution": "Some of these results are doubtful; see the notes after them.", "values": {"anisotropy_constant_MJ_per_m3": 0.013, "anisotropy_energy_meV_per_magnetic_atom": 0.0081, "easy_axis": "c", "hard_axis": "b", "direction_is_clear_of_the_k_point_error": false, "orbital_moments_μB": {"spins along c": {"La": -0.007, "Co": 0.075, "N": -0.002}, "spins along a": {"La": -0.001, "Co": 0.063, "N": 0.003}}}, "structure": {"cell": {"a": 5.209, "c": 3.644}, "sites": [["La", "2e", 0, 0.5, 0.5], ["Co", "1a", 0, 0, 0], ["Cu", "1c", 0.5, 0.5, 0], ["N", "1b", 0, 0, 0.5]], "relaxed_in": "r²SCAN", "starting_structure": "a calculated one from the Alexandria database"}, "ground_state": {"method": "r²SCAN", "program": "dft", "energy_above_hull_meV_per_atom": 114, "magnetic_order": "antiferromagnetic"}, "notes_on_the_results": {"notes": ["In the calculated order, spins are parallel out to 3.64 Å, and opposed in half of the Co–Co pairs at 5.21 Å and in half at 6.36 Å. The real crystal's pattern can be another.", "Spin–orbit coupling is added to the collinear state by second variation. In r²SCAN the spin moments within atomic spheres are La ±0.04 and 0.00; Co ±1.43; N ±0.14 μB.", "The easiest direction comes out as c. Spins along a cost 0.0081 meV per magnetic atom more, and along b, the hardest, 0.0491. The barrier between the first two is K = 0.0132 MJ/m³, to within about 0.0180 from the k-points and how they are summed. K is too near its error, so which direction is easier isn't settled. The order has less symmetry than the crystal, and this is for the domain whose spins are reversed by the shortest step along b and kept by that along a.", "In meV per magnetic atom, the energy along a less that along c is made of −0.0112 from spin–orbit coupling in second variation with smearing, +0.0011 from removing the smearing and +0.0182 from the dipolar fields between the atoms (without a sample's shape). Half the change in each element's spin–orbit energy is La −0.0234, Co +0.0318, Cu −0.0101, N −0.0150. That splits what two elements cause together equally between them, and would add up to the first part if second order were exact.", "Orbital moments are means over a site's atoms, projected on orthogonalised (Löwdin) atomic orbitals, in second variation, and positive where parallel to the atom's spin.", "The elements' parts nearly cancel, so second variation may be far off a self-consistent result.", "The dipolar part is summed over the spin density of the run without spin–orbit coupling. It leaves out each atom's field on itself, taking an atom to be all the points that lie nearest to it. With touching spheres as the atoms, it would be +0.0186 meV per magnetic atom, in place of +0.0182.", "In its projected form, r²SCAN sees the spin density only along the direction that is being tested, so a tilt of the spins away from that direction has no exchange field.", "The finest k-mesh has 1,728 points. The directions' energies are summed on it by tetrahedra, which have no smearing but converge more slowly with the k-mesh. The density, the spin and orbital moments and the elements' shares have a Gaussian smearing of 0.1 eV. The PAW data and the cutoff, of 561 eV, are the defaults of the DFT code."]}, "run_times": {"this_property": ["r²SCAN single point (10 atoms, 216 k-points, spin-polarised): 65 s on 4 vCPUs (Intel Xeon).", "NumPy and SciPy, dipolar sum over the spin density: 9 s on 4 vCPUs (Intel Xeon).", "r²SCAN single point with force-theorem magnetic anisotropy, continued from the converged state (10 atoms, 216 k-points, 1,728-point k-mesh for the non-self-consistent bands, spin-polarised): 7.7 min on 4 vCPUs (Intel Xeon).", "Together these used 36 vCPU-minutes."]}}